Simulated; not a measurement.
{"formula": "YMoO3", "space_group": "Pnma", "property": "vacancy", "of": {"defect": "O vacancy", "site": ["O", "8d", 0.1915, 0.5669, 0.6839], "charge": 0}, "method": {"name": "r²SCAN+U (U = 2.7 eV on Mo) supercell, relaxed in a fixed cell", "program": "dft", "known_error": ""}, "notes": ["It is in an antiferromagnetic supercell of 80 atoms that repeats every 10.9 Å.", "With a U, the energy of elemental O has a shift that is fitted to measured formation enthalpies.", "In the compound the chemical potential of O is at most its element's, and wherever it is lower, the vacancy costs less by as much.", "Only the neutral defect was calculated, though in a crystal with a gap a charged one may cost less.", "An element's sites are numbered in the order in which the structure lists them.", "The remaining notes are on the crystal's structure and ground state.", "The gap in r²SCAN+U may be too narrow, but a U on Mo or W can also open a gap in a crystal that is really a metal.", "r²SCAN+U can choose the wrong magnetic order, or give one to a crystal that really has none."], "caution": "The crystal's structure or ground state is in some doubt; see the notes after the results.", "values": {"formation_energy_with_its_atom_put_in_its_element_eV": 5.72, "element_as": "O₂'s fitted energy", "change_of_net_moment_muB": 0.0}, "structure": {"cell": {"a": 5.802, "b": 7.851, "c": 5.432}, "sites": [["Y", "4c", 0.0679, 0.25, 0.4791], ["Mo", "4a", 0, 0, 0], ["O", "4c", 0.4348, 0.25, 0.6371], ["O", "8d", 0.1915, 0.5669, 0.6839]], "relaxed_in": "r²SCAN+U (U = 2.7 eV on Mo)", "starting_structure": "a calculated one from the Alexandria database"}, "ground_state": {"method": "r²SCAN+U", "program": "dft", "energy_above_hull_meV_per_atom": 0, "magnetic_order": "antiferromagnetic"}, "notes_on_the_results": {"notes": ["Of the sites that DFT relaxed, the cheapest is O2.", "Relaxing moves the nearest atoms: 2 Mo by 0.17 Å inwards on average; 1 Y by 0.03 Å outwards.", "The crystal's gap in r²SCAN+U is 3.16 eV, and the vacancy leaves no level deep in it, and no free electrons or holes. Its filled levels lie up to about 0.2 eV above the valence band, so any electrons that it frees lie there or lower.", "Taken as a simple anion's, the vacancy frees two electrons. A U can hold them on single atoms, so relaxations were started with them on chosen atoms, and with none chosen. In the lowest, they go partly to 1 Mo at 2.1 Å from the empty site. The moment within that atom's sphere is 1.8 μB, against 1.7 in the crystal. Every start ended in that state. Other placements may be lower.", "A learned potential (PET-OMat) gave DFT its first guesses, and found no other low minimum by pushing the atoms around this vacancy. Also relaxed: O1, 0.14 eV higher (its largest move is Mo's 0.19 Å).", "The remaining notes are on the crystal's structure and ground state.", "Learned potentials relaxed some other structures of this formula and put them higher, and DFT didn't calculate them, so one may still be lower."]}, "run_times": {"this_property": ["The learned potential PET-OMat, relaxations of a supercell with a vacancy (79 atoms, 2 defect positions): 44 s on 16 vCPUs (Intel Xeon).", "r²SCAN+U relaxation in a fixed cell, 7 runs (8 k-points, spin-polarised): from 68 s to 1.9 min (both of those: 79 atoms, 5 steps) on 16 vCPUs (Intel Xeon), summing to 10 min.", "r²SCAN+U single point, 2 runs (20 atoms, spin-polarised): 33 s (32 k-points) and 36 s (64 k-points) on 4 vCPUs (Intel Xeon).", "r²SCAN+U single point, 2 runs (79 atoms, 16 k-points, spin-polarised): 44 s to 2.2 min each on 16 vCPUs.", "Together these used 3.8 vCPU-hours.", "Its runs, timed or not, include those on the perfect crystal, but not any shared ones behind its element's energy."]}}